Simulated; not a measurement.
{"formula": "Y3Cu4Zn4", "space_group": "Immm", "property": "relaxed structure and formation energy", "method": {"name": "r²SCAN", "program": "dft", "known_error": "On alloys and other crystals with few anions or none in our tests, it missed measured formation enthalpies by 0.05 eV per atom and volumes by 1.5% on average. Its competing phases and elements may have used any of our builds. Put on one zero, their energies agreed within 0.13 meV per atom in nine of ten, but about one magnetic run in fifty ended in another state."}, "notes": ["A learned potential took the relaxation's first steps, and DFT finished it. No distortion of lower symmetry was looked for, except any that an order of spins or orbitals brings, so the crystal may be unstable against one.", "The hull is built from a list of measured and predicted phases of these elements, in the same method. Most of those were relaxed by a learned potential and then loosely by DFT, which in a few left the potential's cell as it was.", "In our tests the cohesive energies of 22 transition metals missed by 0.4 eV per atom on average, and a compound carries its elements' errors in proportion.", "The states at the Fermi level are averaged over about 0.1 eV.", "A label such as Y1 counts that element's sites, in the structure's order.", "The formation energy is relative to hcp Y (ferromagnetic in r²SCAN, unlike the real metal; the moments lower that metal by about 40 meV per Y atom), fcc Cu and hcp Zn.", "Our list of phases has no other structure of this formula, so none was compared."], "structure": {"cell": {"a": 3.731, "b": 4.138, "c": 25.758}, "sites": [["Y", "2a", 0, 0, 0], ["Y", "4j", 0.5, 0, 0.352], ["Cu", "4i", 0, 0, 0.4526], ["Cu", "4j", 0.5, 0, 0.1911], ["Zn", "4i", 0, 0, 0.253], ["Zn", "4j", 0.5, 0, 0.0967]], "relaxed_in": "r²SCAN", "before_relaxation": {"source": "a calculated one from the Alexandria database", "space_group": "Immm", "cell": {"a": 3.648, "b": 4.214, "c": 26.44}, "sites": [["Y", "2a", 0, 0, 0], ["Y", "4j", 0.5, 0, 0.3537], ["Cu", "4i", 0, 0, 0.4528], ["Cu", "4j", 0.5, 0, 0.1893], ["Zn", "4i", 0, 0, 0.2551], ["Zn", "4j", 0.5, 0, 0.0955]]}}, "values": {"formation_energy_eV_per_atom": -0.301, "energy_above_hull_meV_per_atom": 38, "cohesive_energy_eV_per_atom": 3.38, "band_gap_eV": 0.0, "states_at_fermi_level_per_eV_per_atom": 0.61, "unenhanced_sommerfeld_coefficient_mJ_per_K2_per_mol_of_atoms": 1.43, "density_g_per_cm3": 6.53, "volume_Å3_per_atom": 18.08, "magnetic_order": "none", "dimensions_of_bonding": 3, "is_polar": false, "nearest_neighbours_Å": {"Cu–Zn": 2.43, "Y–Cu": 3.0}, "neighbours": {"Y1": "8 Cu at 3.04 Å and 4 Zn at 3.11 Å", "Y2": "6 Cu (4 at 3.00 and 2 at 3.19 Å) and 8 Zn (4 at 3.08, 2 at 3.16 and 2 at 3.41 Å)", "Cu1": "2 Zn at 2.43 Å, 1 Cu at 2.44 Å and 6 Y (4 at 3.04 and 2 at 3.19 Å)", "Cu2": "5 Zn (1 at 2.43, 2 at 2.46 and 2 at 2.52 Å) and 4 Y at 3.00 Å", "Zn1": "4 Cu (2 at 2.46 and 2 at 2.52 Å), 4 Zn at 2.79 Å and 4 Y (2 at 3.16 and 2 at 3.41 Å)", "Zn2": "3 Cu at 2.43 Å and 6 Y (4 at 3.08 and 2 at 3.11 Å)"}, "shortest_distances_of_other_pairs_Å": {"Y–Y": 3.73}, "lowest_mixture_of_other_formulas": [{"formula": "YZn2", "space_group": "Imma", "share_of_atoms": 0.545, "formation_energy_eV_per_atom": -0.453, "structure_is_by_analogy": true}, {"formula": "YCu5", "space_group": "P6/mmm", "share_of_atoms": 0.364, "formation_energy_eV_per_atom": -0.194, "structure_is_from": "the Materials Project"}, {"formula": "YCu2", "space_group": "Imma", "share_of_atoms": 0.091, "formation_energy_eV_per_atom": -0.244, "structure_is_from": "the Materials Project"}], "energy_above_that_mixture_meV_per_atom": 38}, "notes_on_the_results": {"notes": ["No lower state came from starting with parallel or opposed spins."]}, "run_times": {"relaxation_and_ground_state": ["The learned potential PET-MAD, first guess at the structure, which DFT may not use (11 atoms): 12 s on 4 vCPUs (AMD EPYC).", "r²SCAN single point, 8 runs (11 atoms): from 12 s (200 k-points, light settings) to 33 s (480 k-points) on 4 vCPUs (AMD EPYC), summing to 2.8 min.", "r²SCAN single point, 4 runs (22 atoms, 100 k-points, spin-polarised, light settings): 21 to 42 s each on 16 vCPUs (AMD EPYC), summing to 2.0 min.", "r²SCAN relaxation (11 atoms, 200 k-points, 5 steps): 11 s on 16 vCPUs (AMD EPYC).", "r²SCAN single point with band energies (11 atoms, 256 k-points, bands at 206 k-points): 15 s on 16 vCPUs (AMD EPYC).", "Together these used 51 vCPU-minutes."]}}